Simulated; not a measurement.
{"title": "On BaF₂(111), BCl₃ hands one Cl to one Ba atom, and leaves with one of the surface's halogen atoms", "sort": "barrier of a ligand exchange", "process": "A model of a step in thermal atomic layer etching. Materials and reagents are varied systematically, so this pair needn't be a known or workable etch.", "equation": "F* + BCl₃ → Cl* + BFCl₂", "notation": "A star marks what is bound to the surface. Each gas is the one written molecule, though some would condense or form dimers, as those of Al and Ga do strongly.", "surface": "BaF₂(111). The reacting atom is one of the top Ba atoms, chosen for its low coordination. It starts with 7 F as neighbours, of which no F is terminal. Only paths that hand the ligand to that atom were searched.", "series": [{"series": "On fluorides and fluorinated surfaces, BCl₃ hands one Cl to a metal atom, and leaves with one of the surface's halogen atoms", "what_changes": "the surface", "here": "BaF₂(111)"}, {"series": "On the (111) face of a fluorite difluoride, BCl₃ hands one Cl to a metal atom, and leaves with one of the surface's halogen atoms", "what_changes": "the compound", "here": "BaF₂"}, {"series": "On BaF₂(111), a reagent hands one Cl to one Ba atom, and leaves with one of the surface's halogen atoms", "what_changes": "the reagent", "here": "BCl₃"}, {"series": "On BaF₂(111), MCl₃ hands one Cl to one Ba atom, and leaves with one of the surface's halogen atoms", "what_changes": "the central atom M", "here": "B"}, {"series": "On BaF₂(111), a compound of B hands one Cl to one Ba atom, and leaves with one of the surface's halogen atoms", "what_changes": "the ligands that stay", "here": "BCl₃"}, {"series": "On BaF₂(111), BCl₃ hands one Cl after another to one Ba atom", "what_changes": "the number that the atom has already", "here": 0}, {"series": "On BaF₂(111), BL₃ hands one L to one Ba atom, and leaves with one of the surface's halogen atoms", "what_changes": "the ligand L", "here": "Cl"}], "method": {"slab": "The slab was cut from the crystal, at r²SCAN+rVV10's lattice, as a stoichiometric and nonpolar one whose ending the learned potential PET-MAD chose. Both its sides were relaxed in r²SCAN+rVV10 before its lowest atoms were held. For this record DFT relaxed all but the 18 held atoms of the slab's 81 (Ba₂₇F₅₄), in a periodic cell of 13.07 by 13.07 Å at 60° (1.48 nm²) that is 25 Å high.", "dft": "Plane-wave PAW DFT, with a cutoff of 570 eV (around which the plane waves fade out), the Γ point alone, Gaussian smearing of 0.02 eV and a dipole correction. Each gas is one molecule in a box, at the same cutoff. Structures were converged on r²SCAN+rVV10's own forces, to 0.03 eV/Å unless a doubt says otherwise, by our optimiser, in which a learned potential only chooses the next point. Each energy is then a single point with a search for lower electronic states, magnetic ones included. The values in HSE06-D3(BJ), rev-vdW-DF2, RPBE and ωB97M-V are such single points on r²SCAN+rVV10's structures, and not those methods' own minima or saddles. RPBE has no dispersion term, so can put a state that dispersion binds, as it does a large adsorbed molecule, far too high.", "search": "Paths were searched with the potential PET-MAD (PET-MAD-S 1.6, learned from r²SCAN without spin), with D3(BJ) added. From 48 choices of reacting atoms it relaxed 193 poses with the bonds half made, tried to climb from 14 of them to saddles, and drove the bonds from 20 other starts, and found 16 paths, repeats included. The choices were of these sorts: B goes to a bridging F of the same Ba atom; B goes to a bridging F that isn't bonded to that Ba atom. One of the lowest paths was then tried in the DFT run that was kept. Each saddle has a negative curvature in DFT, and was followed down on both sides. A lower path, or another reaction altogether, may exist. Where a path's products lie above its saddle, it was ranked mostly by their energy in the potential. The chosen path began with the reagent's centre already on the anion, so DFT also sought the way there, by drawing that bond apart. The potential also searched for deeper bound states, from about 30 starts in which the ligand had already passed.", "zero_point_terms": "They are harmonic, from the vibrations of 8 atoms at and around the reacting bonds, with all the others held.", "warnings": "The optimiser's points go through the program's interface for dynamics, which can warn of a trajectory's energy whenever the search jumps to an unrelated structure. A real change of electronic state at a given structure shows against its single point, and is then listed as a doubt."}, "known_errors": ["This sort missed our check against the temperatures at which chlorosilanes begin to exchange Cl for F on fluoride powders, which tests only an order. Over 14 cases, the path's highest point over the free reagent in r²SCAN+rVV10 put 16 of 22 like pairs (73%) in the measured order, where the mark was 75% and chance gives 50%. No other reagent or sort of surface was tested. Si(CH₃)₄, which doesn't react, lay above SiCl₄ on 5 of the 5 fluorides that have both values, where the mark was 5 of 6. No single step's measured barrier was found.", "A search with twice the effort and another seed led DFT to a highest saddle or a product over 0.1 eV lower in 8 of 28 repeated cases (by up to 1.19 eV), and to another sort of outcome in 3. On bare oxides alone, it found a lower one in 4 of 7. A finer k-mesh changed 14 cases' energies by 0.003 eV on average (0.4% of their mean size), and by at most 0.01.", "Molecules and crystals passed our check of the changes between like cases, against measured or tabulated enthalpies, which include the vibrations that these energies lack. r²SCAN+rVV10's mean errors, with their shares of the enthalpies' mean size, were 0.17 eV (5%) for 19 sublimations of halides, 0.10 eV (9%) for 13 gaseous dimers and adducts, 0.31 eV (33%) for 9 gas reactions that each exchange two to four F for Cl (half of it from InF₃ alone) and 0.33 eV (35%) for 4 reactions that form gaseous acetylacetonates. In the first two groups its values mostly lie above the enthalpies. On r²SCAN+rVV10's structures the four shares were 4, 8, 50 and 52% in HSE06-D3(BJ); 11, 10, 39 and 46% in rev-vdW-DF2; 43, 42, 41 and 53% in RPBE; 4, 5, 35 and 24% in ωB97M-V.", "Energies are electronic ones, extrapolated to no smearing, with no zero-point, thermal or entropy terms and no spin–orbit coupling. They hold for this slab and coverage, and the slab's size wasn't varied for this case."], "doubts": ["Some of these results are doubtful; see the notes after them."], "reacting_bonds": {"site_and_mechanism": "B goes to a bridging F of the same Ba atom", "bonds_to_form": ["Cl83–Ba26", "B82–F64"], "bonds_to_break": ["B82–Cl83"], "bonds_free_to_break_or_stay": ["F64–Ba24", "F64–Ba26", "F64–Ba27"]}, "outcome": "One saddle was found on the path. This path's largest rise is from the adsorbed complex to the products apart. Off this path, a larger rise is the leaving molecule's desorption (with any later settling of the surface), after the exchange, from the most strongly bound state that a separate search found.", "values": [{"quantity": "barrier", "definition": "The energy of the saddle less that of the adsorbed complex. The path itself starts 0.29 eV above the latter, and no barrier between those two was calculated.", "eV": {"r²SCAN+rVV10": 0.5, "HSE06-D3(BJ)": 0.44, "rev-vdW-DF2": 0.4, "RPBE": -0.03, "ωB97M-V": 0.49}, "agreement": "The slab's 4 methods with dispersion span 0.10 eV, or 20% of r²SCAN+rVV10's value.", "zero_point_term_to_add_eV": {"r²SCAN+rVV10": 0.0}}, {"quantity": "saddle's energy from the gas", "definition": "The energy of the saddle less that of the reactants apart. It's negative where the saddle lies below the gas's level.", "eV": {"r²SCAN+rVV10": -1.21, "HSE06-D3(BJ)": -1.34, "rev-vdW-DF2": -1.0, "RPBE": -0.49, "ωB97M-V": -1.23}, "agreement": "The slab's 4 methods with dispersion agree on the sign, and span 0.34 eV, or 28% of r²SCAN+rVV10's value. RPBE, without dispersion, has the same sign as r²SCAN+rVV10.", "zero_point_term_to_add_eV": {"r²SCAN+rVV10": 0.03}}, {"quantity": "reverse barrier", "definition": "The energy of the saddle less that of intermediate 1. Each method takes its own largest such value, among the sound states that it calculated, so in RPBE it's from the path's end to the saddle.", "eV": {"r²SCAN+rVV10": 0.13, "HSE06-D3(BJ)": 0.09, "rev-vdW-DF2": 0.1, "RPBE": 0.08, "ωB97M-V": 0.13}, "agreement": "The slab's 4 methods with dispersion span 0.04 eV, or 31% of r²SCAN+rVV10's value.", "zero_point_term_to_add_eV": {"r²SCAN+rVV10": 0.0}}, {"quantity": "largest rise", "definition": "Each method's own largest rise from one state to a later one, between the reactants and the products, among the path's states that it calculated. In r²SCAN+rVV10 it's from the adsorbed complex to the products apart.", "eV": {"r²SCAN+rVV10": 0.81, "HSE06-D3(BJ)": 0.79, "rev-vdW-DF2": 0.63, "RPBE": 0.03, "ωB97M-V": 0.78}, "agreement": "The slab's 4 methods with dispersion span 0.18 eV, or 22% of r²SCAN+rVV10's value.", "zero_point_term_to_add_eV": {"r²SCAN+rVV10": 0.0}}, {"quantity": "adsorption energy", "definition": "The energy of the adsorbed complex less that of the reactants apart. It's negative where the gas binds. That state is a chemically bound adduct, with B82–F67 formed. Only places near the reacting sites were searched.", "eV": {"r²SCAN+rVV10": -1.71, "HSE06-D3(BJ)": -1.78, "rev-vdW-DF2": -1.4, "RPBE": -0.47, "ωB97M-V": -1.72}, "agreement": "The slab's 4 methods with dispersion agree on the sign, and span 0.38 eV, or 22% of r²SCAN+rVV10's value. RPBE, without dispersion, has the same sign as r²SCAN+rVV10.", "zero_point_term_to_add_eV": {"r²SCAN+rVV10": 0.03}}, {"quantity": "reaction energy", "definition": "The energy of the products apart less that of the reactants apart. It's negative where the step releases energy. The surface after was relaxed from this path's end, and may not be in its lowest form.", "eV": {"r²SCAN+rVV10": -0.9, "HSE06-D3(BJ)": -0.99, "rev-vdW-DF2": -0.77, "RPBE": -0.66, "ωB97M-V": -0.94}, "agreement": "The slab's 4 methods with dispersion agree on the sign, and span 0.22 eV, or 24% of r²SCAN+rVV10's value. RPBE, without dispersion, has the same sign as r²SCAN+rVV10.", "zero_point_term_to_add_eV": {"r²SCAN+rVV10": 0.03}}, {"quantity": "reaction energy before anything leaves", "definition": "The energy of the path's end less that of the reactants apart.", "eV": {"r²SCAN+rVV10": -1.26, "HSE06-D3(BJ)": -1.39, "rev-vdW-DF2": -1.05, "RPBE": -0.58, "ωB97M-V": -1.29}, "agreement": "The slab's 4 methods with dispersion agree on the sign, and span 0.34 eV, or 27% of r²SCAN+rVV10's value. RPBE, without dispersion, has the same sign as r²SCAN+rVV10.", "zero_point_term_to_add_eV": {"r²SCAN+rVV10": 0.04}}, {"quantity": "desorption energy of what leaves", "definition": "The energy of the products apart less that of the path's end. It includes the surface's relaxation afterwards, and no barrier to it was searched for.", "eV": {"r²SCAN+rVV10": 0.36, "HSE06-D3(BJ)": 0.4, "rev-vdW-DF2": 0.28, "RPBE": -0.09, "ωB97M-V": 0.35}, "agreement": "The slab's 4 methods with dispersion agree on the sign, and span 0.12 eV, or 33% of r²SCAN+rVV10's value. RPBE, without dispersion, has the opposite sign to r²SCAN+rVV10.", "zero_point_term_to_add_eV": {"r²SCAN+rVV10": -0.01}}, {"quantity": "energy of the deepest bound state that a separate search found", "definition": "From the reactants apart. The potential proposed it, and DFT relaxed it. The way into it wasn't calculated. In it the exchange is done, and the molecule that is to leave is still adsorbed. It has the bonds Ba22–Cl84 3.38, Ba24–Cl83 3.10, Ba25–F64 2.87, Ba26–Cl83 3.08, Ba26–Cl85 3.34, Ba27–Cl83 3.08, F64–B82 1.38, F66–B82 1.46, B82–Cl84 1.84 and B82–Cl85 1.85 Å.", "eV": {"r²SCAN+rVV10": -2.44, "HSE06-D3(BJ)": -2.59, "rev-vdW-DF2": -2.06, "RPBE": -1.18, "ωB97M-V": -2.48}, "agreement": "The slab's 4 methods with dispersion agree on the sign, and span 0.53 eV, or 22% of r²SCAN+rVV10's value. RPBE, without dispersion, has the same sign as r²SCAN+rVV10."}, {"quantity": "rise from that state", "definition": "The energy of the leaving gas and the surface after the step, less that state's. It is the leaving molecule's desorption (with any later settling of the surface), after the exchange, from the most strongly bound state that a separate search found. It matters only if the molecule reaches that state. The other values count from the path's own states.", "eV": {"r²SCAN+rVV10": 1.55, "HSE06-D3(BJ)": 1.61, "rev-vdW-DF2": 1.29, "RPBE": 0.51, "ωB97M-V": 1.54}, "agreement": "The slab's 4 methods with dispersion span 0.32 eV, or 21% of r²SCAN+rVV10's value."}], "rate_constants": {"about": "log₁₀ of rates in s⁻¹ over one saddle at one site, by harmonic transition-state theory. Each takes its method's energies, and r²SCAN+rVV10's quantum vibrations of the atoms that the zero-point terms cover, with those under 50 cm⁻¹ raised to that. The spread is that of the methods with dispersion. It isn't the whole error, since tunnelling, other paths, anharmonic motion and the other atoms' entropy are left out. None is given where a barrier is too low for the theory, or from a molecule that the method binds by under 3kT. They haven't been checked against measurements, and aren't rates of growth or etching.", "tables": [{"of": "From the adsorbed complex over the saddle. The molecule can desorb instead, so this doesn't rank gases by how readily they react. The products lie above this saddle, so the whole step can be far slower.", "rates": [{"celsius": 150, "log10_per_second": {"r²SCAN+rVV10": 7.3, "HSE06-D3(BJ)": 8.0, "rev-vdW-DF2": 8.4, "RPBE": null, "ωB97M-V": 7.4}, "spread_in_decades": 1.1}, {"celsius": 250, "log10_per_second": {"r²SCAN+rVV10": 8.4, "HSE06-D3(BJ)": 9.0, "rev-vdW-DF2": 9.3, "RPBE": null, "ωB97M-V": 8.5}, "spread_in_decades": 0.9}, {"celsius": 350, "log10_per_second": {"r²SCAN+rVV10": 9.2, "HSE06-D3(BJ)": 9.7, "rev-vdW-DF2": 10.0, "RPBE": null, "ωB97M-V": 9.3}, "spread_in_decades": 0.8}]}, {"of": "Backwards from intermediate 1 over the saddle. The molecule can desorb instead, so this doesn't rank gases by how readily they react.", "rates": [{"celsius": 150, "log10_per_second": {"r²SCAN+rVV10": 10.7, "HSE06-D3(BJ)": 11.1, "rev-vdW-DF2": 11.0, "RPBE": null, "ωB97M-V": 10.6}, "spread_in_decades": 0.5}, {"celsius": 250, "log10_per_second": {"r²SCAN+rVV10": 10.9, "HSE06-D3(BJ)": 11.3, "rev-vdW-DF2": 11.2, "RPBE": null, "ωB97M-V": 10.9}, "spread_in_decades": 0.4}, {"celsius": 350, "log10_per_second": {"r²SCAN+rVV10": 11.1, "HSE06-D3(BJ)": 11.4, "rev-vdW-DF2": 11.4, "RPBE": null, "ωB97M-V": 11.1}, "spread_in_decades": 0.3}]}]}, "notes": ["Where two minima follow each other on the path, the saddle between them wasn't located. They can differ in conformation or in bonding.", "The potential also found a route to the products apart with no saddle, whose top it puts at -0.8 eV, so the gas may be able to leave without crossing this one.", "The bond B82–F64 is already made at the path's start, so the reagent is chemically bound there. Any barrier on the way into that adduct is unknown.", "DFT's first path had to be dragged to its end, at -0.89 eV from the reactants apart in r²SCAN+rVV10, and left the barrier unknown. It then tried the proposed paths that have saddles. This record gives the second path. The first's reaction energy is -0.90 eV."], "states": {"about": "All of these are r²SCAN+rVV10's, unless a key names another method. An atom's number is its place in the cell, and a bonded neighbour is any atom within about 1.3 times the sum of the covalent radii, which at a saddle can be a mere contact. Energies count from the surface before the step, with any arriving gas far away. An imaginary wavenumber is from DFT's curvature along a direction that the optimiser's model gave, so its size is a lower limit. Stiff vibrations are the harmonic ones above 1300 cm⁻¹, of the atoms around the reacting bonds alone. A slab's gap and edges are those of the whole thin slab at its k-points, surface states and underside included, so they aren't the material's own. Where a molecule has no bound empty level, its LUMO is a state of its box. The dipole is the whole cell's, and is positive where its positive end is on top.", "in_order": [{"state": "the surface before the step", "is": "a minimum", "lengths_Å": {"F64–Ba24": 2.64, "F64–Ba26": 2.64, "F64–Ba27": 2.64}, "bonded_neighbours_Å": {"Ba24": "F38 2.63, F64 2.64, F68 2.64, F71 2.64, F37 2.67, F61 2.67, F43 2.67", "Ba26": "F46 2.64, F64 2.64, F66 2.64, F72 2.64, F37 2.67, F51 2.67, F59 2.68", "Ba27": "F54 2.64, F67 2.64, F65 2.64, F64 2.64, F43 2.67, F57 2.67, F51 2.67", "F64": "Ba26 2.64, Ba24 2.64, Ba27 2.64"}, "bader_charges_e": {"Ba24": 1.72, "Ba26": 1.72, "Ba27": 1.72, "F64": -0.86}, "gap_eV": {"r²SCAN+rVV10": 6.94, "HSE06-D3(BJ)": 7.97}, "band_edges_from_the_vacuum_eV": {"r²SCAN+rVV10": {"highest_filled": -7.68, "lowest_empty": -0.74}, "HSE06-D3(BJ)": {"highest_filled": -8.71, "lowest_empty": -0.74}}, "dipole_e_Å": 0.0}, {"state": "the arriving gas", "is": "a molecule of BCl₃", "lengths_Å": {"B82–Cl83": 1.74}, "bonded_neighbours_Å": {"B82": "Cl83 1.74, Cl84 1.74, Cl85 1.74", "Cl83": "B82 1.74"}, "bader_charges_e": {"B82": 2.12, "Cl83": -0.71}, "homo_lumo_gap_eV": {"r²SCAN+rVV10": 5.6, "HSE06-D3(BJ)": 6.52}}, {"state": "the adsorbed complex", "is": "a minimum off the path, the lowest that was found with the gas whole, which may lie at another site", "energy_eV": -1.71, "lengths_Å": {"B82–Cl83": 1.85, "B82–F67": 1.44, "Cl84–Ba23": 3.47}, "bonded_neighbours_Å": {"Ba23": "F61 2.59, F68 2.59, F69 2.59, F60 2.63, F57 2.68, F53 2.69, F67 2.80, Cl84 3.47", "F67": "B82 1.44, Ba27 2.80, Ba20 2.80, Ba23 2.80", "B82": "F67 1.44, Cl84 1.84, Cl83 1.85, Cl85 1.85", "Cl83": "B82 1.85, Ba20 3.48", "Cl84": "B82 1.84, Ba23 3.47"}, "bader_charges_e": {"Ba23": 1.71, "F67": -0.88, "B82": 2.18, "Cl83": -0.73, "Cl84": -0.73, "sum over the atoms from the gas": -0.02}, "gap_eV": {"r²SCAN+rVV10": 6.32, "HSE06-D3(BJ)": 6.95}, "dipole_e_Å": -0.53, "other_bonds_since_the_reactants": "Ba20–Cl83, Ba23–Cl84, Ba27–Cl85 and F67–B82 formed"}, {"state": "the path's start", "is": "a minimum", "energy_eV": -1.42, "lengths_Å": {"Cl83–Ba26": 3.18, "B82–F64": 1.38, "B82–Cl83": 2.02, "F64–Ba24": 3.15, "F64–Ba26": 5.47, "F64–Ba27": 3.19}, "other_bonds_since_the_reactants": "Ba21–F64, Ba24–Cl83, Ba27–Cl83 and Ba27–Cl84 formed"}, {"state": "the saddle", "is": "a saddle", "energy_eV": -1.21, "lengths_Å": {"Cl83–Ba26": 3.11, "B82–F64": 1.33, "B82–Cl83": 2.67, "F64–Ba24": 4.63, "F64–Ba26": 5.89, "F64–Ba27": 3.18}, "angles_deg": {"B82–Cl83–Ba26": 153, "F64–Ba26–Cl83": 14, "Cl83–B82–F64": 90, "Ba24–F64–B82": 93, "Ba26–F64–B82": 72, "Ba27–F64–B82": 117}, "imaginary_wavenumber_per_cm": 24, "bonded_neighbours_Å": {"Ba24": "F68 2.60, F71 2.60, F61 2.61, F38 2.64, F43 2.66, F37 2.68, Cl83 3.15", "Ba26": "F66 2.60, F72 2.60, F59 2.60, F46 2.63, F51 2.67, F37 2.68, Cl83 3.11", "Ba27": "F65 2.59, F67 2.60, F57 2.62, F54 2.66, F43 2.67, F51 2.68, F64 3.18, Cl83 3.21", "F64": "B82 1.33, Ba27 3.18", "B82": "F64 1.33, Cl85 1.75, Cl84 1.76", "Cl83": "Ba26 3.11, Ba24 3.15, Ba27 3.21"}, "bader_charges_e": {"Ba24": 1.7, "Ba26": 1.7, "Ba27": 1.7, "F64": -0.87, "B82": 2.25, "Cl83": -0.78}, "gap_eV": {"r²SCAN+rVV10": 6.23, "HSE06-D3(BJ)": 6.91}, "dipole_e_Å": -0.46}, {"state": "intermediate 1", "is": "a minimum", "energy_eV": -1.34, "lengths_Å": {"Cl83–Ba26": 3.13, "B82–F64": 1.33, "B82–Cl83": 2.69, "F64–Ba24": 5.24, "F64–Ba26": 5.7, "F64–Ba27": 3.0}, "bonded_neighbours_Å": {"Ba24": "F71 2.60, F68 2.60, F61 2.62, F38 2.64, F43 2.66, F37 2.68, Cl83 3.17", "Ba26": "F72 2.60, F66 2.60, F59 2.60, F46 2.63, F51 2.67, F37 2.67, Cl83 3.13", "Ba27": "F65 2.60, F67 2.60, F57 2.61, F54 2.65, F43 2.68, F51 2.68, F64 3.00, Cl83 3.20", "F64": "B82 1.33, Ba27 3.00", "B82": "F64 1.33, Cl84 1.74, Cl85 1.77", "Cl83": "Ba26 3.13, Ba24 3.17, Ba27 3.20"}, "bader_charges_e": {"Ba24": 1.7, "Ba26": 1.7, "Ba27": 1.7, "F64": -0.86, "B82": 2.25, "Cl83": -0.79}, "gap_eV": {"r²SCAN+rVV10": 6.07, "HSE06-D3(BJ)": 6.91}, "dipole_e_Å": -0.4, "other_bonds_since_the_reactants": "Ba21–Cl85, Ba24–Cl83 and Ba27–Cl83 formed"}, {"state": "the path's end", "is": "a minimum", "energy_eV": -1.26, "lengths_Å": {"Cl83–Ba26": 3.14, "B82–F64": 1.33, "B82–Cl83": 2.83, "F64–Ba24": 5.53, "F64–Ba26": 5.6, "F64–Ba27": 2.94}, "bonded_neighbours_Å": {"Ba24": "F71 2.60, F68 2.60, F61 2.61, F38 2.64, F43 2.67, F37 2.67, Cl83 3.15", "Ba26": "F72 2.60, F66 2.60, F59 2.61, F46 2.64, F51 2.67, F37 2.67, Cl83 3.14", "Ba27": "F65 2.60, F67 2.60, F57 2.61, F54 2.65, F43 2.68, F51 2.68, F64 2.94, Cl83 3.17", "F64": "B82 1.33, Ba27 2.94", "B82": "F64 1.33, Cl84 1.74, Cl85 1.75", "Cl83": "Ba26 3.14, Ba24 3.15, Ba27 3.17"}, "bader_charges_e": {"Ba24": 1.7, "Ba26": 1.7, "Ba27": 1.7, "F64": -0.86, "B82": 2.26, "Cl83": -0.8}, "gap_eV": {"r²SCAN+rVV10": 6.0, "HSE06-D3(BJ)": 6.83}, "dipole_e_Å": -0.4, "other_bonds_since_the_reactants": "Ba24–Cl83 and Ba27–Cl83 formed"}, {"state": "the surface after the step", "is": "a minimum", "lengths_Å": {"Cl83–Ba26": 3.12}, "bonded_neighbours_Å": {"Ba24": "F68 2.61, F71 2.61, F61 2.63, F38 2.64, F37 2.68, F43 2.68, Cl83 3.12", "Ba26": "F66 2.61, F72 2.61, F59 2.63, F46 2.64, F37 2.68, F51 2.68, Cl83 3.12", "Ba27": "F65 2.61, F67 2.61, F57 2.63, F54 2.65, F43 2.67, F51 2.68, Cl83 3.12", "Cl83": "Ba26 3.12, Ba24 3.12, Ba27 3.12"}, "bader_charges_e": {"Ba24": 1.7, "Ba26": 1.7, "Ba27": 1.7, "Cl83": -0.83}, "gap_eV": {"r²SCAN+rVV10": 6.0, "HSE06-D3(BJ)": 6.62}, "band_edges_from_the_vacuum_eV": {"r²SCAN+rVV10": {"highest_filled": -7.08, "lowest_empty": -1.08}, "HSE06-D3(BJ)": {"highest_filled": -7.7, "lowest_empty": -1.09}}, "dipole_e_Å": -0.31, "other_bonds_since_the_reactants": "Ba24–Cl83 and Ba27–Cl83 formed"}, {"state": "the leaving gas", "is": "a molecule of BCl₂F", "lengths_Å": {"B82–F64": 1.31}, "stiff_vibrations_per_cm": [1323], "bonded_neighbours_Å": {"F64": "B82 1.31", "B82": "F64 1.31, Cl85 1.74, Cl84 1.74"}, "bader_charges_e": {"F64": -0.84, "B82": 2.27}, "homo_lumo_gap_eV": {"r²SCAN+rVV10": 6.59, "HSE06-D3(BJ)": 7.53}}]}, "structures": {"about": "Positions in Å of the reacting groups and the atoms that hold them, with the vacuum along +z. The minima and saddles are r²SCAN+rVV10's. The slab is periodic in its plane, so two bonded atoms may be printed a cell apart.", "the path's start": "Ba21 10.89 3.74 13.94; Ba24 8.63 0.08 13.91; Ba26 10.89 -3.91 13.84; Ba27 13.16 0.07 13.94; F37 8.83 -2.45 13.05; F38 8.69 0.01 11.27; F43 10.89 1.12 13.00; F46 10.89 -3.80 11.24; F51 12.96 -2.45 13.06; F54 13.09 0.01 11.27; F57 15.27 1.25 12.97; F59 10.89 -6.31 12.93; F61 6.51 1.26 12.96; F64 10.86 1.18 15.84; F65 13.12 2.57 14.55; F66 8.72 -5.05 14.64; F67 15.28 -1.27 14.63; F68 6.52 -1.25 14.64; F71 8.65 2.56 14.58; F72 13.07 -5.05 14.64; B82 11.09 0.26 16.84; Cl83 10.74 -1.49 15.90; Cl84 12.86 0.23 17.32; Cl85 9.92 0.39 18.20", "the saddle": "Ba21 10.89 3.77 13.91; Ba24 8.62 0.05 13.89; Ba26 10.90 -3.88 13.88; Ba27 13.15 0.05 13.93; F37 8.78 -2.48 13.02; F38 8.70 0.01 11.26; F43 10.89 1.16 13.04; F46 10.89 -3.79 11.25; F51 13.00 -2.47 13.03; F54 13.08 0.01 11.28; F57 15.27 1.26 12.97; F59 10.91 -6.32 12.95; F61 6.51 1.27 12.97; F64 12.12 1.12 16.74; F65 13.11 2.57 14.55; F66 8.71 -5.06 14.65; F67 15.27 -1.26 14.66; F68 6.51 -1.25 14.66; F71 8.70 2.53 14.66; F72 13.08 -5.06 14.66; B82 11.76 0.20 17.64; Cl83 10.83 -1.34 15.66; Cl84 13.00 -0.89 18.23; Cl85 10.26 0.44 18.51", "the path's end": "Ba21 10.89 3.77 13.91; Ba24 8.63 0.05 13.89; Ba26 10.89 -3.87 13.89; Ba27 13.16 0.05 13.90; F37 8.78 -2.48 13.02; F38 8.70 0.01 11.26; F43 10.89 1.17 13.02; F46 10.89 -3.79 11.25; F51 13.00 -2.48 13.02; F54 13.09 0.01 11.25; F57 15.27 1.27 12.97; F59 10.89 -6.31 12.97; F61 6.52 1.27 12.97; F64 13.32 0.23 16.83; F65 13.08 2.55 14.62; F66 8.71 -5.06 14.66; F67 15.28 -1.26 14.64; F68 6.51 -1.25 14.66; F71 8.70 2.53 14.66; F72 13.08 -5.06 14.66; B82 12.43 -0.16 17.74; Cl83 10.87 -1.28 15.65; Cl84 12.72 -1.65 18.60; Cl85 11.23 1.00 18.27", "the deeper bound state": "Ba22 -0.10 7.62 13.91; Ba24 2.10 11.36 13.92; Ba25 2.18 3.65 13.88; Ba26 4.47 7.52 13.91; Ba27 6.60 11.35 13.89; F37 2.23 8.76 13.07; F38 2.16 11.31 11.27; F43 4.34 12.50 13.01; F46 4.37 7.54 11.26; F51 6.50 8.84 12.99; F54 6.55 11.32 11.24; F57 2.19 1.24 12.94; F59 4.28 5.06 13.03; F61 -0.02 12.60 12.97; F64 1.59 4.78 16.46; F65 0.00 2.49 14.58; F66 2.15 6.29 14.88; F67 8.74 10.07 14.63; F68 -0.05 10.10 14.62; F71 2.16 13.86 14.65; F72 6.60 6.28 14.59; B82 2.13 6.03 16.31; Cl83 4.38 10.09 15.61; Cl84 1.07 7.34 17.06; Cl85 3.89 6.08 16.87"}, "notes_on_the_results": {"doubts": ["At the saddle none of the step's own bonds is clearly forming or breaking: each is either well beyond a bond's length or little changed by the unstable mode, in which F64 moves most. So it's either a very loose saddle or that of another motion on the way, such as a group's turning. Values that rest on it are this path's, and a better path may lie lower.", "The scan of the way into the adduct rose to about the highest given state's energy or above, and the way in from beyond its end wasn't calculated. So a higher saddle further out isn't ruled out."]}, "run_times": ["search for a molecule's low forms with the learned potential OrbMol-v2, 2 runs (4 atoms): 10 to 11 s each on 8 vCPUs (AMD EPYC).", "search for the step's paths with the learned potential PET-MAD and D3(BJ) (85 atoms): 2,866 s on 16 vCPUs (Intel Xeon).", "r²SCAN+rVV10 relaxation, with the learned potential PET-MAD choosing the steps, 10 runs (81 to 85 atoms): 27 to 103 s each on 16 vCPUs (AMD EPYC, AMD EPYC 9755, Intel Xeon, Intel Xeon 6975P-C).", "r²SCAN+rVV10 single point, with a search for lower electronic states, 16 runs (81 to 85 atoms): 42 to 116 s each on 16 vCPUs (AMD EPYC, AMD EPYC 9755, Intel Xeon, Intel Xeon 6975P-C).", "r²SCAN+rVV10 relaxation of a molecule in the DFT code, with the learned potential PET-MAD choosing the steps, 4 runs (4 atoms): 17 to 25 s each on 8 vCPUs (AMD EPYC, Intel Xeon 6975P-C).", "r²SCAN+rVV10 single point of a molecule in the DFT code, with a search for lower electronic states, 6 runs (4 atoms): 17 to 43 s each on 8 vCPUs (AMD EPYC, AMD EPYC 9755).", "r²SCAN+rVV10 search for saddles and their ends in the DFT code, with the learned potential PET-MAD choosing the steps, 3 runs (85 atoms): 1,219 to 3,024 s each on 16 vCPUs (AMD EPYC, Intel Xeon).", "rev-vdW-DF2 single point of a molecule in the DFT code, with a search for lower electronic states, 5 runs (4 atoms): 12 to 36 s each on 8 vCPUs (AMD EPYC, AMD EPYC 9755).", "RPBE single point of a molecule in the DFT code, with a search for lower electronic states, 5 runs (4 atoms): 7 to 18 s each on 8 vCPUs (AMD EPYC, AMD EPYC 9755).", "HSE06-D3(BJ) single point of a molecule in the DFT code, with a search for lower electronic states, 5 runs (4 atoms): 13 to 36 s each on 8 vCPUs (AMD EPYC, AMD EPYC 9755).", "ωB97M-V single point of a molecule in the DFT code, with a search for lower electronic states, 5 runs (4 atoms): 33 to 93 s each on 8 vCPUs (AMD EPYC, Intel Xeon 6975P-C).", "rev-vdW-DF2 single point, with a search for lower electronic states, 5 runs (81 to 85 atoms): 31 to 97 s each on 16 vCPUs (AMD EPYC, Intel Xeon, Intel Xeon 6975P-C).", "RPBE single point, with a search for lower electronic states, 5 runs (81 to 85 atoms): 23 to 59 s each on 16 vCPUs (AMD EPYC, AMD EPYC 9755).", "HSE06-D3(BJ) single point, with a search for lower electronic states, 3 runs (81 to 85 atoms): 13 to 15 s each on one H100.", "ωB97M-V single point, with a search for lower electronic states, 3 runs (81 to 85 atoms): 23 to 33 s each on one H100.", "rev-vdW-DF2 single points on 2 structures in the DFT code, with a search for lower electronic states (85 atoms): 187 s on 16 vCPUs (Intel Xeon).", "RPBE single points on 2 structures in the DFT code, with a search for lower electronic states (85 atoms): 185 s on 16 vCPUs (Intel Xeon).", "HSE06-D3(BJ) single points on 2 structures in the DFT code, with a search for lower electronic states (85 atoms): 29 s on one H100.", "ωB97M-V single points on 2 structures in the DFT code, with a search for lower electronic states (85 atoms): 53 s on one H100.", "r²SCAN+rVV10 force constants by finite differences in the DFT code, 9 runs (81 to 85 atoms): 158 to 948 s each on 16 vCPUs (AMD EPYC, Intel Xeon, Intel Xeon 6975P-C).", "r²SCAN+rVV10 force constants by finite differences in the DFT code, 3 runs (4 atoms): 57 to 111 s each on 8 vCPUs (AMD EPYC, AMD EPYC 9755).", "rev-vdW-DF2 single points on 4 structures in the DFT code, with a search for lower electronic states (85 atoms): 261 s on 16 vCPUs (AMD EPYC 9755).", "RPBE single points on 4 structures in the DFT code, with a search for lower electronic states (85 atoms): 153 s on 16 vCPUs (Intel Xeon 6975P-C).", "HSE06-D3(BJ) single points on 4 structures in the DFT code, with a search for lower electronic states (85 atoms): 49 s on one H100.", "ωB97M-V single points on 4 structures in the DFT code, with a search for lower electronic states (85 atoms): 106 s on one H100.", "search for bound states with the learned potential PET-MAD and D3(BJ) (85 atoms): 190 s on 16 vCPUs (AMD EPYC).", "HSE06-D3(BJ) single point, with a search for lower electronic states (81 atoms): 14 s on one H200.", "ωB97M-V single point, with a search for lower electronic states (81 atoms): 29 s on one H200.", "search for low forms with the learned potential PET-MAD and D3(BJ) (81 atoms): 703 s on 16 vCPUs (Intel Xeon).", "HSE06-D3(BJ) single point, with a search for lower electronic states (81 atoms): 295 s on 16 vCPUs (Intel Xeon 6975P-C).", "ωB97M-V single point, with a search for lower electronic states (81 atoms): 752 s on 16 vCPUs (Intel Xeon 6975P-C).", "r²SCAN+rVV10 relaxation of a molecule in the DFT code, with the learned potential OrbMol-v2 choosing the steps, 2 runs (4 atoms): 14 to 22 s each on 16 vCPUs (AMD EPYC)."]}